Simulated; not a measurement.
{"material": "amorphous SiO₂/largely crystalline HfO₂ with an oxide layer of 75% Ga and 25% Sc", "family": "dipole layers between amorphous silica and largely crystalline hafnia", "design": {"dopant": "Sc", "codopant": "Ga", "share": 75}, "added_cations_1e14_per_cm2": {"Ga": 5.44, "Sc": 1.81}, "method": "Learned potentials made this structure. NEP89 quenched the two films, and PET-MAD relaxed them, and then, with every mass set to 25 u, melted the middle of the stack at 5000 K, held it at 3200 K for 4.5 ps, cooled it to 1400 K in 9 ps and then to 100 K, and relaxed it. r²SCAN at 500 eV (PAW, Γ point, dipole correction) then relaxed it for up to 12 steps, towards 0.12 eV/Å. Atoms tagged 0 stayed where the potentials put them, and those tagged 2 moved as one body. The undoped stacks' and crystalline oxides' values were calculated beforehand in the DFT code, with the same PAW files. A threshold shift is the vacuum step of a blank, which is the same stack with a layer of HfO₂, less this stack's.", "check_against_measurements": "This method missed its check: for six elements, differences between mean shifts were 0.32 V off, where 0.25 was allowed and predicting no change gives 0.44. That supports a large change's direction, and not its size. The other quantities are unchecked. No measured shift was compared for Ga. Measured with Sc alone, in other stacks: −0.05 V for a whole film of its oxide, with fixed charge taken out (Adachi et al., ECS Transactions 11(4), 157, 2007).", "limits": "There is no silicon channel, gate metal or fixed charge, and the layer was put at the interface by hand. The potentials have no explicit long-range electrostatics. PET-MAD's energies favour large dipoles more than r²SCAN's do, so it probably exaggerates differences between layers. The slab's free faces can set its gap. The melt's height is fixed by an assumed volume for each oxide, which the added thickness mostly repeats.", "note": "This is one small glass. Its step scatters from glass to glass by 0.6 to 1.2 V, depending on the layer, so only the mean of many is a prediction. A state's shares are as the DFT code divides it among the atoms, and another division would give other shares.", "zero_of_the_shifts": "The blank only adds HfO₂ to HfO₂, which should shift nothing, yet its vacuum step lies 0.26 ± 0.05 V from that of the stack with no layer, for an unknown cause. So the zero of these shifts is unsure by about that much, and those from the blank were mostly more negative than the measured ones.", "threshold_shift_of_all_cells_V": {"mean": 0.043, "standard_error": 0.068, "cells": 127, "mean_from_the_stack_with_no_layer": 0.308}, "r2SCAN": {"vacuum_step_hafnia_less_silica_eV": -1.716, "slab_gap_eV": 4.141, "highest_filled_state_shares": {"Si": 0.01, "O": 0.94, "Hf": 0.01, "Sc": 0.01, "Ga": 0.03}, "lowest_empty_state_shares": {"Si": 0.02, "O": 0.53, "Hf": 0.28, "Sc": 0.01, "Ga": 0.16}, "threshold_shift_V": 0.297, "largest_force_left_eV_per_angstrom": 0.069, "dopants": {"Ga": {"effective_coordination_number": 4.06, "oxygen_bond_angstrom": 1.872, "share_of_its_oxygens_on_Si": 0.36, "share_of_its_oxygens_on_Hf": 0.59}, "Sc": {"effective_coordination_number": 4.26, "oxygen_bond_angstrom": 2.05, "share_of_its_oxygens_on_Si": 0.38, "share_of_its_oxygens_on_Hf": 0.5}}, "Si_O_Si_bridges": 43, "oxygens_on_one_Si": 10, "O_O_bonds": 0}, "structure_from_the_learned_potentials": {"cell_angstrom": [10.5, 10.5, 29.0], "elements": "Si O O Si Si Si Si O O Si Si O Si O O O O O O Si O O Si O O O O Si O Si O Si O O O O O O Si O O O Si O Si O Si Si O Si O Si Si O O Si O O O O O O O Si O Si O O O O O O O O O Hf Hf Hf O O O Hf O Hf O Hf O Hf Hf Hf O O O Hf O O Hf Hf O O Hf Hf O O O Hf O O Hf O O Hf O O O O O Hf Hf O O Hf O O Hf O O Hf Hf O O O O O O O O O O O Hf O O O O Sc O O Ga Ga O O O Ga Ga O Ga O O O O Sc O Ga", "tags": "00011000001101010111011001100101111101110100111110001101111001001010101012121222221222212211211211212121112211121121212211221222211121121121112211111111111111111111", "positions_angstrom": [[0.76, 0.581, 6.123], [4.452, 4.374, 8.289], [8.65, 3.185, 7.012], [3.127, 3.572, 12.417], [9.214, 4.23, 10.755], [4.683, 7.5, 6.822], [5.706, 1.906, 6.215], [0.191, 9.733, 6.83], [2.17, 0.05, 5.47], [8.631, 1.666, 6.423], [5.909, 8.564, 9.995], [4.549, 7.797, 10.543], [9.533, 9.768, 7.972], [6.322, 8.488, 14.385], [4.379, 6.017, 6.21], [10.184, 5.242, 11.543], [1.183, 1.844, 7.048], [1.438, 0.04, 11.368], [6.152, 5.995, 13.779], [7.664, 2.894, 11.856], [5.341, 3.475, 5.951], [5.705, 9.753, 8.899], [7.25, 7.175, 14.107], [3.704, 10.429, 7.725], [3.813, 7.754, 8.178], [3.601, 9.922, 12.707], [8.215, 7.301, 12.782], [9.352, 4.511, 7.616], [2.787, 3.875, 6.312], [0.384, 5.032, 12.997], [4.206, 8.718, 5.832], [4.872, 5.261, 14.382], [10.295, 9.827, 9.413], [7.23, 3.0, 13.391], [1.91, 6.751, 17.886], [6.892, 1.662, 11.142], [7.197, 1.58, 5.673], [6.304, 9.489, 11.311], [3.248, 4.351, 9.438], [7.59, 4.351, 11.062], [8.646, 0.603, 7.665], [3.678, 3.786, 10.89], [1.56, 3.396, 7.26], [2.054, 3.38, 8.805], [3.24, 7.437, 9.642], [1.936, 4.637, 12.715], [9.734, 7.856, 12.978], [2.302, 0.432, 12.708], [1.961, 8.354, 9.976], [7.62, 7.162, 7.971], [9.89, 1.242, 5.43], [4.726, 0.668, 8.756], [5.806, 0.535, 11.514], [2.75, 2.016, 12.577], [8.622, 8.436, 7.968], [0.777, 9.288, 10.59], [6.949, 7.371, 9.494], [4.591, 0.953, 10.375], [4.316, 4.011, 13.484], [9.582, 4.357, 9.212], [0.354, 4.46, 6.98], [10.404, 8.36, 11.607], [4.675, 0.869, 5.496], [4.265, 4.461, 6.665], [4.35, 6.779, 17.592], [3.661, 10.243, 6.1], [2.77, 5.884, 9.692], [8.454, 5.859, 7.387], [0.161, 6.578, 13.658], [5.608, 1.663, 7.832], [8.219, 6.759, 15.356], [6.298, 7.531, 7.084], [5.824, 0.585, 13.234], [6.573, 1.576, 23.568], [7.63, 8.569, 19.928], [5.135, 1.574, 22.042], [6.112, 1.52, 18.169], [10.391, 5.07, 22.038], [6.247, 10.323, 21.755], [9.018, 5.068, 23.506], [3.722, 6.83, 21.563], [10.385, 1.574, 22.039], [5.286, 4.598, 15.84], [5.133, 8.576, 22.048], [3.72, 10.328, 21.56], [7.72, 10.323, 23.14], [8.98, 3.314, 21.555], [3.38, 6.796, 19.426], [7.723, 6.822, 23.14], [7.724, 3.319, 23.138], [3.27, 1.842, 15.511], [2.303, 8.593, 19.554], [3.762, 8.58, 23.52], [0.74, 4.998, 18.195], [7.126, 3.382, 17.904], [8.973, 6.824, 21.556], [3.435, 10.341, 19.444], [8.671, 10.302, 19.463], [1.321, 8.575, 23.567], [6.925, 6.939, 18.066], [2.47, 6.824, 23.145], [8.572, 3.341, 19.446], [6.256, 3.322, 21.747], [10.075, 1.538, 19.871], [9.964, 10.24, 17.86], [3.347, 3.291, 19.464], [1.007, 3.322, 21.747], [6.579, 5.07, 23.568], [0.751, 1.581, 18.16], [1.417, 0.196, 14.023], [9.269, 2.727, 11.432], [2.472, 3.322, 23.141], [0.556, 1.682, 16.173], [2.007, 10.291, 17.656], [1.0, 6.824, 21.754], [4.829, 8.583, 19.783], [0.998, 10.325, 21.754], [8.585, 6.828, 19.47], [2.468, 10.325, 23.144], [9.014, 8.574, 23.51], [4.509, 0.182, 17.768], [2.996, 7.402, 16.136], [3.763, 1.575, 23.516], [3.729, 3.321, 21.559], [6.002, 5.101, 18.096], [6.248, 6.825, 21.757], [1.327, 5.072, 23.567], [10.384, 8.575, 22.04], [5.14, 5.072, 22.043], [0.208, 5.131, 16.235], [4.624, 3.208, 17.892], [10.117, 8.581, 19.91], [8.97, 10.325, 21.553], [4.846, 5.126, 19.765], [4.87, 1.552, 19.903], [6.574, 8.573, 23.57], [2.295, 1.504, 19.625], [9.846, 3.265, 17.89], [1.321, 1.578, 23.569], [10.033, 5.088, 19.845], [0.72, 8.58, 18.192], [2.309, 5.084, 19.718], [3.767, 5.073, 23.512], [9.014, 1.569, 23.513], [9.813, 7.004, 17.861], [10.344, 0.001, 15.138], [9.659, 8.936, 14.15], [0.965, 8.12, 16.062], [10.017, 6.796, 15.757], [3.285, 0.255, 16.315], [3.786, 9.162, 15.489], [6.065, 1.691, 15.995], [7.502, 5.093, 19.617], [4.908, 9.47, 13.875], [6.274, 8.582, 18.618], [8.789, 1.334, 15.009], [7.064, 1.527, 14.444], [3.622, 6.277, 14.702], [7.058, 10.164, 18.048], [1.885, 3.339, 17.994], [10.205, 3.929, 13.907], [9.867, 3.135, 15.632], [7.574, 1.559, 19.624], [4.618, 2.882, 15.989]]}, "structure_after_r2SCAN": {"cell_angstrom": [10.5, 10.5, 29.0], "elements": "Si O O Si Si Si Si O O Si Si O Si O O O O O O Si O O Si O O O O Si O Si O Si O O O O O O Si O O O Si O Si O Si Si O Si O Si Si O O Si O O O O O O O Si O Si O O O O O O O O O Hf Hf Hf O O O Hf O Hf O Hf O Hf Hf Hf O O O Hf O O Hf Hf O O Hf Hf O O O Hf O O Hf O O Hf O O O O O Hf Hf O O Hf O O Hf O O Hf Hf O O O O O O O O O O O Hf O O O O Sc O O Ga Ga O O O Ga Ga O Ga O O O O Sc O Ga", "tags": "00011000001101010111011001100101111101110100111110001101111001001010101012121222221222212211211211212121112211121121212211221222211121121121112211111111111111111111", "positions_angstrom": [[0.76, 0.581, 6.123], [4.452, 4.374, 8.289], [8.65, 3.185, 7.012], [2.997, 3.527, 12.364], [9.147, 4.25, 10.72], [4.683, 7.5, 6.822], [5.706, 1.906, 6.215], [0.191, 9.733, 6.83], [2.17, 0.05, 5.47], [8.631, 1.666, 6.423], [5.908, 8.554, 9.985], [4.556, 7.784, 10.543], [9.533, 9.768, 7.972], [6.235, 8.466, 14.222], [4.379, 6.017, 6.21], [10.11, 5.303, 11.449], [1.183, 1.844, 7.048], [1.215, -0.044, 11.537], [6.035, 6.002, 13.486], [7.602, 2.9, 11.774], [5.341, 3.475, 5.951], [5.705, 9.755, 8.9], [7.136, 7.161, 13.872], [3.704, 10.429, 7.725], [3.813, 7.754, 8.178], [3.524, 9.904, 12.588], [8.113, 7.316, 12.568], [9.352, 4.511, 7.616], [2.787, 3.875, 6.312], [0.28, 5.067, 12.9], [4.206, 8.718, 5.832], [4.77, 5.313, 14.168], [10.316, 9.878, 9.387], [7.153, 3.028, 13.301], [1.71, 6.795, 17.601], [6.867, 1.642, 11.072], [7.197, 1.58, 5.673], [6.296, 9.487, 11.293], [3.235, 4.364, 9.423], [7.52, 4.356, 10.986], [8.646, 0.603, 7.665], [3.615, 3.762, 10.873], [1.56, 3.396, 7.26], [2.054, 3.38, 8.805], [3.244, 7.45, 9.642], [1.82, 4.606, 12.669], [9.627, 7.868, 12.773], [2.229, 0.383, 12.736], [2.006, 8.425, 9.976], [7.62, 7.162, 7.971], [9.89, 1.242, 5.43], [4.726, 0.668, 8.756], [5.773, 0.528, 11.449], [2.585, 1.977, 12.511], [8.622, 8.436, 7.968], [0.739, 9.258, 10.56], [6.95, 7.368, 9.489], [4.543, 0.951, 10.358], [4.203, 3.968, 13.415], [9.582, 4.357, 9.212], [0.354, 4.46, 6.98], [10.328, 8.2, 11.378], [4.675, 0.869, 5.496], [4.265, 4.461, 6.665], [4.149, 6.794, 17.291], [3.661, 10.243, 6.1], [2.759, 5.898, 9.693], [8.454, 5.859, 7.387], [0.052, 6.624, 13.537], [5.608, 1.663, 7.832], [8.099, 6.74, 15.11], [6.298, 7.531, 7.084], [5.704, 0.591, 13.138], [6.337, 1.62, 23.243], [7.402, 8.613, 19.608], [4.898, 1.619, 21.717], [5.863, 1.553, 17.858], [10.154, 5.114, 21.713], [6.011, 10.368, 21.43], [8.781, 5.113, 23.181], [3.485, 6.874, 21.238], [10.149, 1.618, 21.714], [5.214, 4.698, 15.627], [4.896, 8.62, 21.723], [3.483, 10.372, 21.235], [7.484, 10.367, 22.815], [8.743, 3.358, 21.23], [3.168, 6.836, 19.121], [7.487, 6.866, 22.815], [7.487, 3.363, 22.813], [3.071, 2.014, 15.262], [2.096, 8.646, 19.235], [3.525, 8.624, 23.195], [0.547, 5.04, 17.932], [6.92, 3.418, 17.613], [8.737, 6.868, 21.23], [3.226, 10.399, 19.081], [8.436, 10.338, 19.12], [1.085, 8.619, 23.242], [6.726, 6.976, 17.748], [2.234, 6.868, 22.82], [8.338, 3.371, 19.129], [6.02, 3.367, 21.422], [9.842, 1.552, 19.546], [9.718, 10.258, 17.474], [3.135, 3.332, 19.154], [0.77, 3.366, 21.422], [6.342, 5.114, 23.243], [0.559, 1.638, 17.881], [1.57, 0.096, 14.211], [9.211, 2.747, 11.385], [2.236, 3.366, 22.816], [0.39, 1.737, 15.891], [1.751, 10.34, 17.337], [0.763, 6.868, 21.429], [4.614, 8.634, 19.442], [0.761, 10.369, 21.429], [8.356, 6.864, 19.155], [2.232, 10.37, 22.819], [8.777, 8.618, 23.185], [4.208, 0.328, 17.402], [2.824, 7.433, 15.858], [3.527, 1.619, 23.191], [3.492, 3.365, 21.234], [5.792, 5.136, 17.804], [6.012, 6.869, 21.431], [1.09, 5.116, 23.242], [10.148, 8.619, 21.715], [4.903, 5.116, 21.718], [0.112, 5.144, 15.967], [4.417, 3.31, 17.599], [9.888, 8.641, 19.585], [8.733, 10.369, 21.228], [4.622, 5.181, 19.475], [4.636, 1.602, 19.59], [6.337, 8.618, 23.245], [2.069, 1.539, 19.333], [9.641, 3.306, 17.595], [1.084, 1.622, 23.244], [9.804, 5.13, 19.548], [0.522, 8.618, 17.902], [2.09, 5.128, 19.427], [3.53, 5.117, 23.187], [8.777, 1.613, 23.188], [9.624, 7.006, 17.572], [10.162, -0.048, 15.096], [9.576, 9.072, 13.816], [0.757, 8.187, 15.799], [9.881, 6.785, 15.532], [2.864, 0.33, 15.828], [3.677, 9.162, 15.314], [5.881, 1.771, 15.754], [7.284, 5.134, 19.318], [4.821, 9.441, 13.756], [6.055, 8.608, 18.282], [8.625, 1.276, 14.888], [6.936, 1.518, 14.286], [3.52, 6.334, 14.432], [6.807, 10.198, 17.722], [1.675, 3.375, 17.716], [9.993, 3.976, 13.722], [9.634, 3.142, 15.407], [7.347, 1.582, 19.303], [4.462, 2.977, 15.688]]}, "run_times": ["melt and quench of 2 cells with the learned potential PET-MAD, 64 runs (164 atoms): 2,055 to 5,384 s each on 4 vCPUs (AMD EPYC, Intel Xeon).", "r²SCAN relaxation, 128 runs (164 atoms): 103 to 858 s each on 16 vCPUs (AMD EPYC, Intel Xeon).", "HSE06 single point, 4 runs (164 atoms): 388 to 704 s each on 16 vCPUs (AMD EPYC, Intel Xeon)."]}